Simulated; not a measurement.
{"material": "amorphous In₅₈Zn₃₇Ga₅ oxide", "family": "amorphous oxide semiconductors", "design": {"base": "In", "second": "Zn", "second_percent": 37, "third": "Ga", "third_percent": 5, "fourth": null, "fourth_percent": 0}, "nominal_atomic_percent": {"Ga": 2.16, "In": 25.05, "O": 56.8, "Zn": 15.98}, "method": "One cell of this glass, which learned potentials quenched from the melt and DFT then relaxed. One cell's values scatter about the glass's. Springs kept the hot anions from pairing. So fast a quench leaves more disorder than a real glass has, and the composition may really crystallise or unmix. VASP then calculated the cells in r²SCAN+rVV10 at one k-point, without spin. A cell counts as relaxed if no force is over 0.15 eV/Å. A learned potential proposes how the ions follow a strain or a field, and directions in which it slides are pinned. That can leave one cell's modulus a fifth too high. The moduli are Voigt's averages, an upper bound. Neighbours are counted within 1.32 times the cation's usual distance to its three nearest anions, and their means are over the cations. The mean bond length averages each kind of bond's median. The formation energy is from the elements' crystals and molecules, whose runs had their own cutoff and k-meshes, with no correction. The electrons' responses are plain r²SCAN's. The spectrum is of independent electrons on a finer mesh, with the empty bands raised by HSE06's shift. Tauc's line is fitted where α is 30,000 to 200,000 per cm, and no gap is given where it ends well below the cells' lowest transitions. The index is at 633 nm, from ε∞ in a finite field, with that spectrum's dispersion.", "check_against_measurements": {"summary": "Against measurements on dense films and bulk glasses of oxides and oxynitrides, this method's mean error, and its root-mean-square error in a change, were: density 1% low and 5% (45 cases); Young's modulus 18% low and 21% (29 cases); index 1% high and 3% (34 cases); dielectric constant κ 3% low and 37% (76 cases); Tauc gap 13% low and 23% (31 cases, and 1 with no value). Over amorphous materials of all sorts, they were 1% high and 2% for 50 bond lengths, and 1% high and 13% for 53 coordination numbers. No formation energy or thermal conductivity was compared.", "properties": {"density": {"bar": "met", "least_change_taken_as_resolved": "12%"}, "Young's modulus": {"bar": "missed, with an error in a change of 21% (23% among films), against a bar of 11% and 64% for predicting no change", "least_change_taken_as_resolved": "26%"}, "refractive index": {"bar": "missed, with an error in a change of 4.1% among films, against a bar of 3.5% and 19% for predicting no change", "least_change_taken_as_resolved": "7%"}, "dielectric constant κ": {"bar": "missed, with an error in a change of 37% (45% among films), against a bar of 15% and 90% for predicting no change", "least_change_taken_as_resolved": "57%"}, "mean bond length": {"bar": "missed, with an error in a change of 2.7% among films, against a bar of 2% and 22% for predicting no change", "least_change_taken_as_resolved": "4%"}, "mean coordination number": {"bar": "missed, with an error in a change of 13% (15% among films), against a bar of 10% and 69% for predicting no change", "least_change_taken_as_resolved": "17%"}}}, "atoms_in_the_cell": {"Ga": 2, "In": 26, "O": 58, "Zn": 16}, "density_g_per_cm3": 6.591, "mean_coordination": 5.091, "mean_bond_length_angstrom": 2.107, "formation_energy_ev_per_atom": -1.713, "failures": ["It gave no elastic constants. They came out unstable, which this method's noise can cause."], "structure_from_the_learned_potential": {"cubic_cell_side_angstrom": 10.883, "positions_angstrom": {"Ga": [[3.018, 4.592, 10.322], [0.486, 4.953, 5.507]], "In": [[10.457, 9.499, 1.298], [6.731, 8.756, 3.201], [9.828, 10.151, 4.312], [9.255, 4.325, 2.166], [7.393, 1.308, 2.085], [2.916, 6.621, 7.484], [0.46, 0.519, 8.648], [10.692, 8.392, 7.226], [4.902, 9.882, 0.632], [2.318, 1.483, 0.249], [2.317, 10.347, 2.933], [2.761, 9.62, 7.473], [8.182, 9.47, 9.948], [9.396, 1.692, 10.484], [0.545, 3.781, 8.414], [4.074, 7.559, 4.551], [10.795, 6.651, 10.184], [1.575, 1.835, 5.545], [4.881, 0.155, 5.247], [5.549, 4.586, 7.708], [5.955, 2.022, 10.286], [5.321, 4.791, 1.901], [5.289, 7.04, 9.877], [1.717, 4.439, 2.684], [6.622, 5.722, 4.75], [8.435, 3.214, 7.4]], "O": [[4.264, 0.191, 7.203], [6.417, 5.839, 0.508], [10.847, 1.155, 4.449], [5.8, 9.152, 5.141], [0.571, 9.15, 3.399], [2.436, 6.378, 3.421], [4.258, 8.292, 8.191], [3.547, 2.839, 9.916], [7.899, 6.887, 5.994], [0.95, 7.954, 0.636], [4.859, 0.374, 9.84], [5.664, 6.945, 3.306], [2.752, 2.78, 1.974], [8.663, 8.512, 3.747], [7.915, 1.657, 5.962], [4.009, 5.519, 9.014], [5.258, 4.226, 3.896], [1.53, 5.109, 7.055], [5.679, 1.405, 3.88], [1.655, 2.068, 7.577], [2.214, 10.612, 9.516], [9.461, 7.717, 8.817], [4.515, 5.958, 6.031], [6.305, 10.349, 2.096], [7.572, 0.666, 10.8], [9.419, 1.534, 8.318], [5.755, 2.703, 1.37], [9.271, 0.247, 2.433], [3.647, 8.795, 2.898], [3.411, 5.32, 1.096], [1.427, 7.809, 8.561], [7.268, 9.818, 7.972], [3.638, 0.369, 1.507], [6.244, 8.815, 10.271], [8.692, 8.512, 0.865], [10.311, 3.523, 6.164], [2.547, 8.122, 5.864], [0.846, 10.237, 6.952], [8.348, 3.165, 0.569], [8.183, 2.841, 3.404], [1.972, 3.752, 4.741], [8.054, 5.803, 3.081], [6.818, 3.291, 8.923], [6.755, 6.024, 8.691], [10.726, 5.288, 3.758], [10.783, 6.931, 5.721], [4.413, 3.105, 6.773], [10.073, 10.454, 10.171], [0.982, 0.238, 1.478], [0.541, 2.193, 10.032], [7.036, 4.218, 6.143], [9.419, 4.69, 8.574], [2.905, 0.537, 4.618], [3.763, 8.116, 0.164], [9.324, 5.709, 0.434], [1.267, 5.028, 9.969], [0.117, 3.298, 1.896], [9.215, 9.64, 6.227]], "Zn": [[8.398, 0.279, 7.187], [5.429, 9.918, 8.548], [10.793, 1.543, 2.46], [3.621, 1.919, 8.095], [1.178, 7.557, 4.35], [4.33, 1.926, 2.577], [9.313, 6.774, 4.358], [9.393, 2.415, 4.827], [7.962, 6.832, 1.319], [3.786, 4.217, 5.29], [2.139, 8.797, 10.183], [7.885, 4.728, 10.178], [7.38, 8.709, 6.325], [8.434, 6.339, 7.807], [2.843, 7.303, 1.691], [6.615, 2.799, 4.801]]}}, "structure_relaxed_by_dft": {"cubic_cell_side_angstrom": 10.871, "positions_angstrom": {"Ga": [[3.017, 4.588, 10.32], [0.477, 4.954, 5.501]], "In": [[10.442, 9.483, 1.312], [6.728, 8.718, 3.182], [9.811, 10.155, 4.318], [9.228, 4.323, 2.142], [7.362, 1.289, 2.11], [2.905, 6.608, 7.49], [0.465, 0.519, 8.643], [10.677, 8.378, 7.218], [4.894, 9.876, 0.615], [2.323, 1.483, 0.254], [2.312, 10.35, 2.935], [2.764, 9.614, 7.472], [8.176, 9.453, 9.927], [9.385, 1.685, 10.494], [0.55, 3.774, 8.421], [4.069, 7.547, 4.56], [10.783, 6.652, 10.155], [1.58, 1.848, 5.547], [4.889, 0.145, 5.231], [5.538, 4.574, 7.688], [5.965, 2.034, 10.284], [5.32, 4.795, 1.908], [5.283, 7.032, 9.862], [1.711, 4.437, 2.675], [6.619, 5.711, 4.738], [8.435, 3.207, 7.387]], "O": [[4.266, 0.184, 7.182], [6.397, 5.835, 0.498], [10.855, 1.154, 4.437], [5.797, 9.124, 5.125], [0.567, 9.153, 3.407], [2.435, 6.361, 3.442], [4.245, 8.275, 8.196], [3.547, 2.834, 9.913], [7.895, 6.876, 5.964], [0.943, 7.933, 0.66], [4.851, 0.395, 9.819], [5.636, 6.924, 3.29], [2.734, 2.764, 1.989], [8.662, 8.509, 3.737], [7.918, 1.643, 5.941], [4.01, 5.506, 9.006], [5.255, 4.213, 3.899], [1.534, 5.093, 7.057], [5.704, 1.393, 3.87], [1.659, 2.061, 7.58], [2.22, 10.586, 9.499], [9.428, 7.726, 8.805], [4.517, 5.948, 6.036], [6.288, 10.317, 2.095], [7.559, 0.66, 10.804], [9.405, 1.535, 8.32], [5.741, 2.709, 1.378], [9.257, 0.258, 2.437], [3.629, 8.789, 2.924], [3.396, 5.312, 1.119], [1.393, 7.766, 8.581], [7.256, 9.802, 7.959], [3.64, 0.368, 1.507], [6.243, 8.8, 10.265], [8.673, 8.514, 0.871], [10.302, 3.509, 6.15], [2.544, 8.113, 5.878], [0.847, 10.221, 6.944], [8.32, 3.184, 0.534], [8.167, 2.848, 3.384], [1.957, 3.76, 4.73], [8.02, 5.8, 3.057], [6.807, 3.275, 8.88], [6.75, 6.008, 8.679], [10.697, 5.288, 3.735], [10.773, 6.914, 5.718], [4.408, 3.086, 6.749], [10.067, 10.43, 10.157], [0.978, 0.235, 1.469], [0.543, 2.19, 10.032], [7.044, 4.217, 6.14], [9.422, 4.7, 8.551], [2.926, 0.573, 4.6], [3.759, 8.101, 0.173], [9.321, 5.712, 0.424], [1.264, 5.026, 9.969], [0.11, 3.306, 1.874], [9.208, 9.625, 6.223]], "Zn": [[8.39, 0.277, 7.186], [5.424, 9.918, 8.538], [10.791, 1.552, 2.452], [3.634, 1.905, 8.097], [1.181, 7.564, 4.348], [4.322, 1.925, 2.595], [9.317, 6.766, 4.321], [9.387, 2.416, 4.793], [7.948, 6.829, 1.287], [3.772, 4.209, 5.271], [2.13, 8.778, 10.186], [7.868, 4.741, 10.14], [7.376, 8.698, 6.31], [8.422, 6.339, 7.782], [2.839, 7.293, 1.704], [6.606, 2.799, 4.807]]}}, "run_times": ["melt and quench on the learned potential PET-MAD-S 1.6 (with VASP's single points, to correct its pressure), 6 runs (97 to 102 atoms): 2,146 to 3,933 s each on 16 vCPUs (AMD EPYC, Intel Xeon).", "r²SCAN+rVV10 relaxation in VASP, 6 runs (97 to 102 atoms): 686 to 4,652 s each on 16 vCPUs (AMD EPYC, Intel Xeon).", "r²SCAN response to a field in VASP, 4 runs (97 to 102 atoms): 2,072 to 3,839 s each on 16 vCPUs (AMD EPYC, Intel Xeon).", "r²SCAN+rVV10 force constants in VASP, 4 runs (97 to 102 atoms): 2,085 to 2,224 s each on 16 vCPUs (AMD EPYC, Intel Xeon).", "r²SCAN+rVV10 elastic constants in VASP, 5 runs (97 to 102 atoms): 1,989 to 3,378 s each on 16 vCPUs (AMD EPYC, Intel Xeon).", "HSE06 levels in VASP, 4 runs (97 to 102 atoms): 188 to 484 s each on 16 vCPUs (AMD EPYC, Intel Xeon).", "r²SCAN optical spectrum in VASP, 4 runs (97 to 102 atoms): 1,522 to 2,602 s each on 16 vCPUs (AMD EPYC, Intel Xeon).", "r²SCAN+rVV10 elastic constants in VASP, with no result: 3,604 s on 16 vCPUs (AMD EPYC)."]}